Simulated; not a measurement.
{"reaction": "AlMe2(OSiH3) → AlMe2 + OSiH3", "what": "Loss of OSiH3 from dimethyl(siloxo)aluminium as a radical, in the gas", "ligands": {"Me": "methyl", "OSiH3": "siloxo"}, "about": "Each species is calculated as one uncharged molecule in vacuum, in its lowest form found, whatever its form in a real solid, liquid or vapour. Molecules are chosen to fill series, and some have never been made.", "series": ["Loss of OSiH3 from MMe2(OSiH3) as a radical, in the gas", "Loss of X from AlMe2X as a radical, in the gas"], "method": {"program": "The DFT code, in Gaussian basis sets, with all electrons and scalar relativity (X2C).", "structures": "Shapes, conformers and spins were searched with the learned potential OrbMol-v2. The lowest few of each spin were then relaxed in PBE0-D3(BJ), which also gave the harmonic vibrations. That used x2c-TZVPPall on C and H, and the energies' basis on other atoms.", "energies": "Single points on those structures, each with a search for lower electronic states, in x2c-TZVPPall (quadruple zeta from K on) with added diffuse functions, and with no counterpoise correction. Open shells are unrestricted, and so is a singlet where that lowers it. Each species has the spin that is lowest in ωB97M-V, which is the main method. ωB97M(2) is a double hybrid.", "CCSD(T)": "On restricted Hartree–Fock orbitals, in x2c-TZVPPall, plus MP2's change on going to x2c-QZVPPall with added diffuse functions. Hf to Hg instead have cc-pwCVTZ-PP and cc-pwCVQZ-PP, with core potentials. The valence is correlated, with any shells just under it, and the rest is frozen. It isn't extrapolated to a complete basis.", "thermal_terms": "An ideal gas at 1 bar, of rigid rotors with PBE0-D3(BJ)'s unscaled harmonic vibrations. The entropy of modes under about 100 cm⁻¹ is damped by Grimme's formula. Only one conformer counts, so entropies and free energies of floppy molecules are rough. All the methods share these terms, and the spin–orbit shift.", "charges_and_bond_orders": "Intrinsic charges and spin populations come from the DFT code's own form of intrinsic atomic orbitals, and bond orders are Wiberg–Mayer indices in similar orbitals.", "spin_orbit_coupling": "Only degenerate radicals' first-order lowering is counted, from their PBE0 orbitals, or for a free atom from the DFT code's built-in PBE atom."}, "check_against_measurements": "This reaction counts as unchecked, as the check had too few cases like it. On 36 measured main-group bond enthalpies (nearly all to H, halogens or alkyls, and none of them to Ga or In), ωB97M-V is off by a mean of 10 kJ/mol (3.1%), and passes the marks that were set beforehand.", "check_of_the_search": "Of 139 random reactions that were searched again, with 2.5 times the effort and other random starts, 0 of 263 species and 2 of 32 saddles came out over 4 kJ/mol lower. The largest fall in a barrier was 41 kJ/mol (13%). The reaction enthalpies moved by a mean of 0.1 kJ/mol (0.04%). That leaves out 1 whose repeat hadn't ended.", "products_less_reactants": {"enthalpy_at_298_K_kJ_per_mol": {"ωB97M-V": 576.8, "PBE0-D3(BJ)": 544.9, "r²SCAN-D4": 545.6, "ωB97M(2)": 576.8, "CCSD(T)": 580.7}, "agreement": "The 5 values agree on its sign. They span 36 kJ/mol, or 6% of ωB97M-V's.", "its_parts_kJ_per_mol": {"ωB97M-V electronic energy": 590.0, "spin–orbit shift": -0.7, "PBE0-D3(BJ) zero-point energy": -13.4, "heating to 298 K": 0.9}, "PBE0-D3(BJ)_entropy_at_298_K_J_per_mol_K": 141, "ωB97M-V_Gibbs_energy_at_1_bar_kJ_per_mol": {"298 K": 535, "500 K": 503, "700 K": 472}, "D3(BJ)_dispersion's_part_of_PBE0's_value_kJ_per_mol": 5.5}, "the_broken_bond_in_PBE0-D3(BJ)": {"ligand": "OSiH3", "distances_Å": {"Al–O": 1.695}, "bond_order": 0.77, "relaxed_force_constant_N_per_m": 394, "ligand's_intrinsic_charge_e": -0.52, "ligand's_Bader_charge_e": -0.87, "electronic_energy_to_part_the_unrelaxed_fragments_kJ_per_mol": 566, "their_relaxation_afterwards_kJ_per_mol": {"the rest": -3, "the ligand": -6}}, "ceilings_on_the_rate": {"method": "A rough ceiling, as no path was searched: the equilibrium constant, times the rate at which the two products would rejoin if every collision of hard spheres 5 Å across did so, and at most kT/h. A barrier to rejoining, a change of spin or the need to line up makes the real rate lower, perhaps by powers of ten. It's the forward rate alone, in the high-pressure limit, so a small molecule at a reactor's pressure can be far slower, and a surface far faster. The rates aren't checked against measurements, and an error of 10 kJ/mol changes one 8-fold at 300 °C. The methods share their entropies, whose error can be tenfold too, and isn't in the spread.", "200 °C": {"log10_of_the_rate_per_s": {"ωB97M-V": -46.2, "PBE0-D3(BJ)": -42.6, "r²SCAN-D4": -42.7, "ωB97M(2)": -46.2, "CCSD(T)": -46.6}, "spread_across_methods_in_powers_of_ten": 3.9, "in_ωB97M-V": {"set_by": "the products' parting", "ΔH_kJ_per_mol": 576, "log10_of_the_prefactor_of_exp(−ΔH/RT)_per_s": 17.4}}, "300 °C": {"log10_of_the_rate_per_s": {"ωB97M-V": -35.0, "PBE0-D3(BJ)": -32.1, "r²SCAN-D4": -32.1, "ωB97M(2)": -35.0, "CCSD(T)": -35.3}, "spread_across_methods_in_powers_of_ten": 3.3, "in_ωB97M-V": {"set_by": "the products' parting", "ΔH_kJ_per_mol": 575, "log10_of_the_prefactor_of_exp(−ΔH/RT)_per_s": 17.4}}, "400 °C": {"log10_of_the_rate_per_s": {"ωB97M-V": -27.1, "PBE0-D3(BJ)": -24.7, "r²SCAN-D4": -24.7, "ωB97M(2)": -27.1, "CCSD(T)": -27.4}, "spread_across_methods_in_powers_of_ten": 2.8, "in_ωB97M-V": {"set_by": "the products' parting", "ΔH_kJ_per_mol": 574, "log10_of_the_prefactor_of_exp(−ΔH/RT)_per_s": 17.4}}}, "species": [{"species": "AlMe2(OSiH3)", "name": "dimethyl(siloxo)aluminium", "formula": "C2H9AlOSi", "spin": "singlet", "starts_relaxed": {"by the learned potential": 24, "by DFT, until clearly higher": 3}, "in_PBE0-D3(BJ)": {"bonds_to_the_centre": [{"ligand": "Me", "count": 2, "distances_Å": {"Al–C": 1.946}, "bond_order": 0.81, "relaxed_force_constant_N_per_m": 234, "ligand's_intrinsic_charge_e": -0.39}, {"ligand": "OSiH3", "count": 1, "distances_Å": {"Al–O": 1.695}, "bond_order": 0.77, "relaxed_force_constant_N_per_m": 394, "ligand's_intrinsic_charge_e": -0.52}], "angles_degrees": {"C–Al–C": [125], "C–Al–O": [118]}, "centre's_charge_e": {"intrinsic": 1.29, "Bader": 2.37}, "dipole_moment_D": 1.3, "highest_filled_level_eV": -7.67, "orbital_gap_eV": 7.08, "zero_point_energy_kJ_per_mol": 263.3, "entropy_at_298_K_J_per_mol_K": 423, "strongest_harmonic_infrared_bands_[cm⁻¹,km/mol]": [[733, 202], [988, 307], [1121, 530], [2194, 151], [2205, 260]], "atoms_Å": "Al 0.000 0.000 0.000; C 0.046 -0.047 1.945; H -0.941 -0.274 2.358; H 0.385 0.895 2.382; H 0.717 -0.836 2.299; C 0.623 1.488 -1.085; H 0.074 2.404 -0.845; H 1.678 1.702 -0.887; H 0.513 1.301 -2.155; Si -1.290 -2.794 -1.133; O -0.622 -1.356 -0.803; H -2.263 -2.665 -2.250; H -0.240 -3.771 -1.529; H -2.009 -3.337 0.052"}}, {"species": "AlMe2", "name": "dimethylaluminium", "formula": "C2H6Al", "spin": "doublet", "⟨S²⟩_in_ωB97M-V": 0.751, "starts_relaxed": {"by the learned potential": 16, "by DFT, until clearly higher": 1}, "in_PBE0-D3(BJ)": {"bonds_to_the_centre": [{"ligand": "Me", "count": 2, "distances_Å": {"Al–C": 1.969}, "bond_order": 0.87, "relaxed_force_constant_N_per_m": 207, "ligand's_intrinsic_charge_e": -0.38}], "angles_degrees": {"C–Al–C": [118]}, "centre's_charge_e": {"intrinsic": 0.76, "Bader": 1.49}, "centre's_intrinsic_spin_population": 0.82, "dipole_moment_D": 0.43, "highest_filled_level_eV": -4.98, "orbital_gap_eV": 3.22, "zero_point_energy_kJ_per_mol": 182.5, "entropy_at_298_K_J_per_mol_K": 312, "strongest_harmonic_infrared_bands_[cm⁻¹,km/mol]": [[672, 60], [738, 74], [1185, 15], [3021, 20], [3096, 20]], "atoms_Å": "Al 0.000 0.000 0.000; C 1.318 0.238 1.444; H 0.907 0.658 2.362; H 1.767 -0.732 1.685; H 2.128 0.891 1.100; C 0.656 -0.666 -1.733; H 1.182 -1.616 -1.586; H -0.125 -0.820 -2.479; H 1.383 0.043 -2.143"}}, {"species": "OSiH3", "name": "siloxyl radical", "formula": "H3OSi", "smiles": "[O][SiH3]", "spin": "doublet", "⟨S²⟩_in_ωB97M-V": 0.754}], "run_times": ["search over shapes, conformers and spins, with the learned potential OrbMol-v2, 3 runs (5 to 14 atoms): 13 to 40 s each on 4 vCPUs (AMD EPYC).", "PBE0-D3(BJ) relaxations and vibrations, in the DFT code, 3 runs (5 to 14 atoms): 30 to 185 s each on 4 vCPUs (AMD EPYC).", "single points in four functionals, with PBE0's charges and bond orders, in the DFT code, 3 runs (5 to 14 atoms): 24 to 82 s each on 4 vCPUs (AMD EPYC).", "CCSD(T) in a triple-zeta basis, and MP2 in a quadruple-zeta one, in the DFT code (14 atoms): 29 s on 16 vCPUs (AMD EPYC).", "CCSD(T) in a triple-zeta basis, and MP2 in a quadruple-zeta one, in the DFT code (9 atoms): 18 s on 8 vCPUs (AMD EPYC).", "CCSD(T) in a triple-zeta basis, and MP2 in a quadruple-zeta one, in the DFT code (5 atoms): 19 s on 4 vCPUs (AMD EPYC).", "PBE0-D3(BJ) single points of the two unrelaxed fragments, in the DFT code (9 atoms): 9 s on 4 vCPUs (AMD EPYC)."]}